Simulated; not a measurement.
{"formula": "K3(B12H12)I", "space_group": "R-3m", "property": "band gap under pressure", "method": {"name": "r²SCAN, from cells of slightly less and more volume with the shape and atoms relaxed, at 0 K", "program": "dft", "known_error": "In our tests of r²SCAN on nine mostly stiff crystals without moments, the gap's dE/d ln V was on average 1.0 eV from the measured one and its dE/dP 7 meV per GPa, though a soft crystal's error per GPa can be many times that."}, "notes": ["The slopes leave out spin–orbit coupling, which can change them.", "The remaining notes are on the crystal's structure and ground state.", "The gap in r²SCAN is typically 20 to 30% too narrow, by our tests.", "With spin–orbit coupling a gap in r²SCAN is usually too narrow, so it needn't be nearer the real one than the gap without."], "structure": {"cell": {"a": 10.193, "c": 11.193}, "sites": [["K", "9d", 0.5, 0, 0.5], ["B", "18h", 0.0579, 0.9421, 0.3801], ["B", "18h", 0.0939, 0.9061, 0.5285], ["H", "18h", 0.0989, 0.9011, 0.2951], ["H", "18h", 0.1605, 0.8395, 0.55], ["I", "3a", 0, 0, 0]], "relaxed_in": "r²SCAN", "starting_structure": "a measured one from the Crystallography Open Database"}, "values": {"gap_slope_with_pressure_meV_per_GPa": 134, "gap_slope_with_log_volume_eV": -2.19, "least_direct_gap_slope_with_log_volume_eV": -2.42, "hydrostatic_bulk_modulus_GPa": 16.3}, "ground_state": {"method": "r²SCAN", "program": "dft", "energy_above_hull_meV_per_atom": 6, "band_gap_eV": 5.3, "band_gap_with_spin_orbit_eV": 5.08, "magnetic_order": "none"}, "notes_on_the_results": {"notes": ["With 2% less and more volume (steps of 0.02 in ln V), and the shape and atoms relaxed, the pressure changes by +0.35 and −0.31 GPa, which is a bulk modulus of 16.3 GPa. Each 1% of volume changes a by 0.31% and c by 0.39%.", "The r²SCAN gap changes by +42 meV when squeezed and by −45 meV when stretched, so dE/d ln V is −2.19 eV and dE/dP is 134.2 meV per GPa.", "The least direct gap changes by +48 meV when squeezed and by −48 meV when stretched, so its dE/d ln V is −2.42 eV and its dE/dP is 148.3 meV per GPa."]}, "run_times": {"this_property": ["r²SCAN relaxation in a fixed cell, 5 runs (28 atoms, 128 k-points): from 8 s (1 step) to 20 s (5 steps) on 16 vCPUs (AMD EPYC), summing to 61 s.", "r²SCAN single point with band energies, 3 runs (28 atoms, 32 k-points): from 5 s (bands at 24 k-points) to 9 s (bands at 25 k-points) on 16 vCPUs (AMD EPYC), summing to 20 s.", "Together these used 22 vCPU-minutes."]}}